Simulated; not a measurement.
{"title": "First ligand exchange, on hydroxylated monoclinic HfO₂(-111), with 2.3 terminal OH and 2.3 bridging OH per nm²: TiF₄ binds at O–H and loses F as HF", "sort": "first ligand exchange", "process": "Steps of this sort occur in a precursor's half-cycle of atomic layer deposition. These molecules and this surface are one of many combinations that were calculated for comparison, and need not be a working process.", "equation": "O–H* + TiF₄ → O–TiF₃* + HF", "notation": "A star marks what is bound to the surface.", "surface": "hydroxylated monoclinic HfO₂(-111), with 2.3 terminal OH and 2.3 bridging OH per nm²", "molecules": ["TiF₄, titanium tetrafluoride", "HF, hydrogen fluoride"], "series": [{"series": "on several surfaces: TiF₄ binds at X–H and loses F as HF", "what_changes": "the surface", "here": "hydroxylated monoclinic HfO₂(-111), with 2.3 terminal OH and 2.3 bridging OH per nm²"}, {"series": "on hydroxylated monoclinic HfO₂(-111), with 2.3 terminal OH and 2.3 bridging OH per nm²: MF₄ binds at O–H and loses F as HF", "what_changes": "the central atom M", "here": "Ti"}, {"series": "on hydroxylated monoclinic HfO₂(-111), with 2.3 terminal OH and 2.3 bridging OH per nm²: TiL₄ binds at O–H and loses L as HL", "what_changes": "the ligand L", "here": "F"}], "method": {"slab": "The slab was cut from the bulk crystal, with 3 trilayers, of which the lowest is held. Water was split on it, at places that were sought with the learned potential PET-MAD and ranked in r²SCAN+rVV10. Its back has the same ending, which is held too. The cell has r²SCAN+rVV10's own lattice constants. A terminal OH can lean over to bridge two Hf at almost no change of energy, so an adsorbate can move it. On the like face of ZrO₂ every OH is bridging. For this record DFT relaxed all but the 45 held atoms of the slab's 126 (Hf₃₆H₁₂O₇₈), in a periodic cell of 11.87 by 12.09 Å at 114° (1.31 nm²) that is 25 Å high. Any DFT that went into making the slab beforehand, as for its lattice constants, was done in our DFT code, another plane-wave PAW code.", "dft": "Plane-wave PAW DFT in VASP 6.6.1, with a cutoff of 500 eV, the Γ point alone, Gaussian smearing of 0.01 eV and a dipole correction. Each gas is one molecule in a box, at the same cutoff. The PAW datasets are VASP's F_GW_new, H_GW, Hf_sv_GW, O_GW_new and Ti_sv_GW, whose projectors are applied in real space on slabs. Structures were converged on r²SCAN+rVV10's own forces, to 0.03 eV/Å unless a doubt says otherwise, by our optimiser, in which a learned potential only chooses the next point. Each energy is then a single point from a fresh start, with its total moment held at a whole number. Where a closed shell on a slab had orbitals that polarise easily, or a narrow gap, a start with opposed moments was tried too, and a triplet if that won, if the gap was narrow or, in r²SCAN+rVV10, if one atom had filled and empty levels close together. A molecule with a small gap was tried at other total moments. Other methods began from r²SCAN+rVV10's moments, and on a slab kept an open shell's total. The lowest state is given, and that search can miss a lower one. The values in HSE06-D3(BJ), rev-vdW-DF2 and RPBE are such single points on r²SCAN+rVV10's structures, and not those methods' own minima or saddles. RPBE has no dispersion term, so can put a state that dispersion binds, as it does a large adsorbed molecule, far too high. Short launches in RPBE start each run, seed its spins, and print the charges of r²SCAN+rVV10's orbitals, which they then hold still. Their energies and forces, of which VASP can warn, aren't used.", "search": "Paths were searched with the potential PET-MAD (PET-MAD-S 1.6, learned from r²SCAN without spin), with D3(BJ) added. From 26 choices of reacting atoms it relaxed 197 poses with the bonds half made, tried to climb from 32 of them to saddles, and drove the bonds from 20 other starts, and found 20 paths, repeats included. The choices were of these sorts: at an OH bonded to one Hf, with that group's own hydrogen; at an OH bonded to two Hf, with that group's own hydrogen; at an OH bonded to two Hf, with the proton of a neighbour, an OH bonded to one Hf; at an OH bonded to one Hf, with the proton of a neighbour, an OH bonded to two Hf; at an O atom bonded to three Hf, with the proton of a neighbour, an OH bonded to two Hf; at an O atom bonded to three Hf, with the proton of a neighbour, an OH bonded to one Hf; at an OH bonded to one Hf, with that group's own hydrogen, from a start that also touches an O atom bonded to three Hf; at an OH bonded to two Hf, with that group's own hydrogen, from a start that also touches an OH bonded to one Hf; and 2 more. A second learned potential made 174 further searches for saddles and relaxed 200 poses of the adsorbed gas. 5 of the lowest paths were then tried in DFT. The record gives one that runs downhill from the gas if there is one, and otherwise the lowest, preferring those without side reactions. Each saddle has a negative curvature in DFT, and was followed down on both sides. A lower path, or another reaction altogether, may exist. Any barrier between the gas and the path's start wasn't searched for in DFT.", "zero_point_terms": "They are harmonic, from the vibrations of 11 atoms at and around the reacting bonds, with all the others held. Each is for r²SCAN+rVV10's own states, and needn't suit a method whose value is between others. DFT's are from central differences of 0.03 Å, which soften the turning of an X–H, so that a free H₂'s or HF's reads up to about 200i cm⁻¹. "}, "known_errors": ["This sort of step missed our check against measurements. Against 4 measured apparent activation energies, of silanes with silica's OH and of water with Al–CH₃, with zero-point terms added, r²SCAN+rVV10 was off by 0.27 eV on average (31% of their mean size), and too low in 2. On the same structures the error was 0.26 eV (30%) in HSE06-D3(BJ), 0.28 eV (33%) in rev-vdW-DF2, 0.48 eV (56%) in RPBE. Of 5 differences over 0.3 eV between those cases, r²SCAN+rVV10 had the right sign in 3, and was off by 0.45 eV (55%) on average. One reference was measured in supercritical CO₂, and one is our slope through two measured rates. No barrier of a metal precursor, or on a nitride, was checked. As a rough test of energies, one molecule's ligand exchanges in r²SCAN+rVV10 released this share of a whole cycle's measured heat, which includes the film's condensation: 72% for Al₂O₃. These checks, and any counts of repeated searches, are from calculations in our DFT code, another code. On our DFT code's structures for 81 cases, VASP's barriers and energies differed from that code's by a mean 0.016 eV in r²SCAN+rVV10 (1.4% of their mean size), by 0.009 eV or less in HSE06-D3(BJ) and RPBE (under 1%), and by 0.031 eV in rev-vdW-DF2 (3%). In the 38 quickest of 64 cases that were repeated whole, r²SCAN+rVV10's values differed by a median 0.013 eV (1%). But three of those searches ended with another path or site, and had values up to fourfold, or 1.5 eV, apart.", "In 97 random steps of this kind, searched with one potential, a second search with twice the tries found a path more than 0.1 eV lower, or one with no barrier, in 16, where barriers averaged 0.9 eV. Three slower ones hadn't ended, and neither search can find a mechanism that wasn't among its routes.", "In our DFT code, a finer k-mesh moved barriers and reaction energies by under 0.01 eV on average (under 1%), and by 0.17 eV at most.", "Energies are electronic ones, extrapolated to no smearing, with no zero-point, thermal or entropy terms and no spin–orbit coupling. They hold for this slab and coverage, and the slab's size wasn't varied for this case."], "reacting_bonds": {"site_and_mechanism": "at an OH bonded to one Hf, with that group's own hydrogen, from a start that also touches an O atom bonded to three Hf", "bonds_to_form": ["H124–F129", "Ti127–O121"], "bonds_to_break": ["O121–H124"], "pairs_that_the_search_drew_together": ["Ti127–O109"], "bonds_free_to_break_or_stay": ["Ti127–F129"]}, "outcome": "One saddle was found on the path. The path's largest rise is from the adsorbed complex to the products apart.", "values": [{"quantity": "barrier", "definition": "The energy of the saddle less that of the adsorbed complex. The path itself starts 0.19 eV above the latter, and no barrier between those two was calculated.", "eV": {"r²SCAN+rVV10": 0.99, "HSE06-D3(BJ)": 0.97, "rev-vdW-DF2": 0.9, "RPBE": 0.92}, "agreement": "The slab's 3 methods with dispersion span 0.09 eV, or 9% of r²SCAN+rVV10's value.", "zero_point_term_to_add_eV": {"r²SCAN+rVV10": -0.09}}, {"quantity": "saddle's energy from the gas", "definition": "The energy of the saddle less that of the reactants apart. It's negative where the saddle lies below the gas's level.", "eV": {"r²SCAN+rVV10": -2.06, "HSE06-D3(BJ)": -2.0, "rev-vdW-DF2": -1.52, "RPBE": -0.2}, "agreement": "The slab's 3 methods with dispersion agree on the sign, and span 0.54 eV, or 26% of r²SCAN+rVV10's value. RPBE, without dispersion, has the same sign as r²SCAN+rVV10.", "zero_point_term_to_add_eV": {"r²SCAN+rVV10": -0.03}}, {"quantity": "reverse barrier", "definition": "The energy of the saddle less that of the path's end.", "eV": {"r²SCAN+rVV10": 0.56, "HSE06-D3(BJ)": 0.59, "rev-vdW-DF2": 0.55, "RPBE": 0.52}, "agreement": "The slab's 3 methods with dispersion span 0.04 eV, or 7% of r²SCAN+rVV10's value.", "zero_point_term_to_add_eV": {"r²SCAN+rVV10": -0.06}}, {"quantity": "largest rise", "definition": "Each method's own largest rise from one state to a later one, between the reactants and the products, among the states that it calculated. In r²SCAN+rVV10 it's from the adsorbed complex to the products apart.", "eV": {"r²SCAN+rVV10": 1.13, "HSE06-D3(BJ)": 0.97, "rev-vdW-DF2": 0.93, "RPBE": 0.92}, "agreement": "The slab's 3 methods with dispersion span 0.20 eV, or 18% of r²SCAN+rVV10's value.", "zero_point_term_to_add_eV": {"r²SCAN+rVV10": -0.09}}, {"quantity": "adsorption energy", "definition": "The energy of the adsorbed complex less that of the reactants apart. It's negative where the gas binds, before it reacts. Places near the reacting sites were searched, and DFT also began from the lowest pose of a separate search over the whole face.", "eV": {"r²SCAN+rVV10": -3.05, "HSE06-D3(BJ)": -2.97, "rev-vdW-DF2": -2.42, "RPBE": -1.12}, "agreement": "The slab's 3 methods with dispersion agree on the sign, and span 0.63 eV, or 21% of r²SCAN+rVV10's value. RPBE, without dispersion, has the same sign as r²SCAN+rVV10.", "zero_point_term_to_add_eV": {"r²SCAN+rVV10": 0.05}}, {"quantity": "reaction energy", "definition": "The energy of the products apart less that of the reactants apart. It's negative where the step releases energy. The surface after was relaxed from this path's end, and may not be in its lowest form.", "eV": {"r²SCAN+rVV10": -1.92, "HSE06-D3(BJ)": -2.02, "rev-vdW-DF2": -1.49, "RPBE": -0.54}, "agreement": "The slab's 3 methods with dispersion agree on the sign, and span 0.53 eV, or 28% of r²SCAN+rVV10's value. RPBE, without dispersion, has the same sign as r²SCAN+rVV10.", "zero_point_term_to_add_eV": {"r²SCAN+rVV10": -0.04}}, {"quantity": "reaction energy before anything leaves", "definition": "The energy of the path's end less that of the reactants apart.", "eV": {"r²SCAN+rVV10": -2.62, "HSE06-D3(BJ)": -2.59, "rev-vdW-DF2": -2.07, "RPBE": -0.72}, "agreement": "The slab's 3 methods with dispersion agree on the sign, and span 0.55 eV, or 21% of r²SCAN+rVV10's value. RPBE, without dispersion, has the same sign as r²SCAN+rVV10.", "zero_point_term_to_add_eV": {"r²SCAN+rVV10": 0.03}}, {"quantity": "desorption energy of what leaves", "definition": "The energy of the products apart less that of the path's end. It includes the surface's relaxation afterwards, and no barrier to it was searched for.", "eV": {"r²SCAN+rVV10": 0.7, "HSE06-D3(BJ)": 0.57, "rev-vdW-DF2": 0.58, "RPBE": 0.18}, "agreement": "The slab's 3 methods with dispersion agree on the sign, and span 0.13 eV, or 19% of r²SCAN+rVV10's value. RPBE, without dispersion, has the same sign as r²SCAN+rVV10.", "zero_point_term_to_add_eV": {"r²SCAN+rVV10": -0.07}}], "rate_constants": {"about": "log₁₀ of rates in s⁻¹ over one saddle at one site, by harmonic transition-state theory. Each takes its method's energies, and r²SCAN+rVV10's quantum vibrations of the atoms that the zero-point terms cover, with those under 50 cm⁻¹ raised to that. The spread is that of the methods with dispersion. It isn't the whole error, since tunnelling, other paths, anharmonic motion and the other atoms' entropy are left out. None is given where a barrier is too low for the theory, or from a molecule that the method binds by under 3kT. They haven't been checked against measurements, and aren't rates of growth or etching.", "tables": [{"of": "From the adsorbed complex over the saddle. The molecule can desorb instead, so this doesn't rank gases by how readily they react. The products lie above this saddle, so the whole step can be far slower.", "rates": [{"celsius": 100, "log10_per_second": {"r²SCAN+rVV10": 0.8, "HSE06-D3(BJ)": 1.1, "rev-vdW-DF2": 2.1, "RPBE": 1.7}, "spread_in_decades": 1.3}, {"celsius": 200, "log10_per_second": {"r²SCAN+rVV10": 3.4, "HSE06-D3(BJ)": 3.6, "rev-vdW-DF2": 4.4, "RPBE": 4.1}, "spread_in_decades": 1.0}, {"celsius": 300, "log10_per_second": {"r²SCAN+rVV10": 5.0, "HSE06-D3(BJ)": 5.2, "rev-vdW-DF2": 5.9, "RPBE": 5.7}, "spread_in_decades": 0.9}, {"celsius": 400, "log10_per_second": {"r²SCAN+rVV10": 6.2, "HSE06-D3(BJ)": 6.4, "rev-vdW-DF2": 6.9, "RPBE": 6.7}, "spread_in_decades": 0.7}]}, {"of": "Backwards from the path's end over the saddle. The molecule can desorb instead, so this doesn't rank gases by how readily they react.", "rates": [{"celsius": 100, "log10_per_second": {"r²SCAN+rVV10": 5.8, "HSE06-D3(BJ)": 5.4, "rev-vdW-DF2": 6.0, "RPBE": 6.3}, "spread_in_decades": 0.6}, {"celsius": 200, "log10_per_second": {"r²SCAN+rVV10": 7.2, "HSE06-D3(BJ)": 6.9, "rev-vdW-DF2": 7.4, "RPBE": null}, "spread_in_decades": 0.5}, {"celsius": 300, "log10_per_second": {"r²SCAN+rVV10": 8.2, "HSE06-D3(BJ)": 7.9, "rev-vdW-DF2": 8.3, "RPBE": null}, "spread_in_decades": 0.4}, {"celsius": 400, "log10_per_second": {"r²SCAN+rVV10": 8.8, "HSE06-D3(BJ)": 8.6, "rev-vdW-DF2": 8.9, "RPBE": null}, "spread_in_decades": 0.3}]}]}, "notes": ["A separate search over sites and conformers found no product of this equation alone that lies more than 0.05 eV below this path's.", "HSE06-D3(BJ)'s exact exchange is on VASP's coarser grid (PRECFOCK = Fast). "], "states": {"about": "All of these are r²SCAN+rVV10's, unless a key names another method. An atom's number is its place in the cell, and a bonded neighbour is any atom within about 1.3 times the sum of the covalent radii, which at a saddle can be a mere contact. Energies count from the surface before the step, with any arriving gas far away. An imaginary wavenumber is from DFT's curvature along a direction that the optimiser's model gave, so its size is roughly a lower limit. Stiff vibrations are the harmonic ones above 1300 cm⁻¹, of the atoms around the reacting bonds alone. A slab's gap and edges are those of the whole thin slab at its k-points, surface states and underside included, so they aren't the material's own. Where a molecule has no bound empty level, its LUMO is a state of its box. The dipole is the whole cell's, and is positive where its positive end is on top. Bader's charges are from VASP's smooth valence density, in basins that critic2 found, and in tests lay up to 0.23 e from those of our DFT code (about 6% of Si's, and 10% of H's). ", "in_order": [{"state": "the surface before the step", "is": "a minimum", "lengths_Å": {"O121–H124": 0.96}, "stiff_vibrations_per_cm": [3812], "bonded_neighbours_Å": {"O109": "Hf107 2.15, Hf100 2.16, Hf97 2.19", "O121": "H124 0.96, Hf97 2.04", "H124": "O121 0.96"}, "bader_charges_e": {"O109": -1.35, "O121": -1.28, "H124": 0.61}, "gap_eV": {"r²SCAN+rVV10": 4.84, "HSE06-D3(BJ)": 5.93}, "band_edges_from_the_vacuum_eV": {"r²SCAN+rVV10": {"highest_filled": -7.02, "lowest_empty": -2.18}, "HSE06-D3(BJ)": {"highest_filled": -7.76, "lowest_empty": -1.83}}, "dipole_e_Å": 0.0}, {"state": "the arriving gas", "is": "a molecule of TiF₄", "lengths_Å": {"Ti127–F129": 1.75}, "bonded_neighbours_Å": {"Ti127": "F131 1.75, F130 1.75, F128 1.75, F129 1.75", "F129": "Ti127 1.75"}, "bader_charges_e": {"Ti127": 2.4, "F129": -0.6}, "homo_lumo_gap_eV": {"r²SCAN+rVV10": 6.95, "HSE06-D3(BJ)": 8.62}}, {"state": "the adsorbed complex", "is": "a minimum off the path, the lowest that was found with the gas whole, which may lie at another site", "energy_eV": -3.05, "lengths_Å": {"Ti127–F129": 1.78, "F130–Hf106": 2.12, "Ti127–O111": 2.0}, "stiff_vibrations_per_cm": [3822], "bonded_neighbours_Å": {"Hf106": "O94 2.02, O84 2.07, O86 2.15, O117 2.16, O112 2.17, O111 2.27, F130 2.12", "O111": "Ti127 2.00, Hf101 2.24, Hf106 2.27, Hf98 2.27", "Ti127": "F129 1.78, F131 1.82, F128 1.88, F130 1.96, O111 2.00, O122 2.03", "F129": "Ti127 1.78", "F130": "Ti127 1.96, Hf106 2.12"}, "bader_charges_e": {"Hf106": 2.69, "O111": -1.31, "Ti127": 2.45, "F129": -0.62, "F130": -0.72, "sum over the atoms from the gas": -0.25}, "gap_eV": {"r²SCAN+rVV10": 3.36, "HSE06-D3(BJ)": 4.69}, "dipole_e_Å": -0.24, "other_bonds_since_the_reactants": "Hf101–F128, Hf106–F130, O111–Ti127 and O122–Ti127 formed"}, {"state": "the path's start", "is": "a minimum", "energy_eV": -2.86, "lengths_Å": {"H124–F129": 2.4, "Ti127–O121": 1.98, "O121–H124": 0.96, "Ti127–O109": 1.98, "Ti127–F129": 1.83}, "other_bonds_since_the_reactants": "Hf100–F128 and Hf107–F130 formed"}, {"state": "the saddle", "is": "a saddle", "energy_eV": -2.06, "lengths_Å": {"H124–F129": 1.12, "Ti127–O121": 1.84, "O121–H124": 1.22, "Ti127–O109": 1.96, "Ti127–F129": 2.31}, "angles_deg": {"O121–H124–F129": 146, "Ti127–F129–H124": 65, "H124–O121–Ti127": 84, "F129–Ti127–O121": 64}, "imaginary_wavenumber_per_cm": 389, "stiff_vibrations_per_cm": [1669], "bonded_neighbours_Å": {"O109": "Ti127 1.96, Hf100 2.23, Hf97 2.25, Hf107 2.28", "O121": "H124 1.22, Ti127 1.84, Hf97 2.12", "H124": "F129 1.12, O121 1.22, Ti127 2.10", "Ti127": "F131 1.76, F128 1.90, F130 1.95, F129 2.31, O121 1.84, O109 1.96, H124 2.10", "F129": "H124 1.12, Ti127 2.31"}, "bader_charges_e": {"O109": -1.3, "O121": -1.19, "H124": 0.69, "Ti127": 2.38, "F129": -0.76}, "gap_eV": {"r²SCAN+rVV10": 3.49, "HSE06-D3(BJ)": 4.81}, "dipole_e_Å": -0.47, "other_bonds_since_the_reactants": "Hf100–F128 and Hf107–F130 formed"}, {"state": "the path's end", "is": "a minimum", "energy_eV": -2.62, "lengths_Å": {"H124–F129": 0.99, "Ti127–O121": 1.76, "O121–H124": 1.56, "Ti127–O109": 1.96, "Ti127–F129": 4.12}, "stiff_vibrations_per_cm": [2782], "bonded_neighbours_Å": {"O109": "Ti127 1.96, Hf97 2.24, Hf100 2.25, Hf107 2.25", "O121": "Ti127 1.76, Hf97 2.17", "H124": "F129 0.99", "Ti127": "O121 1.76, O109 1.96, F131 1.78, F128 1.90, F130 1.93", "F129": "H124 0.99, Hf108 2.56"}, "bader_charges_e": {"O109": -1.32, "O121": -1.14, "H124": 0.77, "Ti127": 2.35, "F129": -0.81}, "gap_eV": {"r²SCAN+rVV10": 3.71, "HSE06-D3(BJ)": 5.06}, "dipole_e_Å": -0.3, "other_bonds_since_the_reactants": "Hf100–F128, Hf107–F130 and Hf108–F129 formed"}, {"state": "the surface after the step", "is": "a minimum", "lengths_Å": {"Ti127–O121": 1.73, "Ti127–O109": 1.98}, "bonded_neighbours_Å": {"O109": "Ti127 1.98, Hf100 2.23, Hf107 2.23, Hf97 2.26", "O121": "Ti127 1.73, Hf97 2.13", "Ti127": "O121 1.73, O109 1.98, F131 1.78, F128 1.90, F130 1.93"}, "bader_charges_e": {"O109": -1.32, "O121": -1.1, "Ti127": 2.33}, "gap_eV": {"r²SCAN+rVV10": 3.95, "HSE06-D3(BJ)": 5.31}, "band_edges_from_the_vacuum_eV": {"r²SCAN+rVV10": {"highest_filled": -7.6, "lowest_empty": -3.66}, "HSE06-D3(BJ)": {"highest_filled": -8.37, "lowest_empty": -3.06}}, "dipole_e_Å": -0.41, "other_bonds_since_the_reactants": "Hf100–F128 and Hf107–F130 formed"}, {"state": "the leaving gas", "is": "a molecule of HF", "lengths_Å": {"H124–F129": 0.92}, "stiff_vibrations_per_cm": [4057], "bonded_neighbours_Å": {"H124": "F129 0.92", "F129": "H124 0.92"}, "bader_charges_e": {"H124": 0.76, "F129": -0.76}, "homo_lumo_gap_eV": {"r²SCAN+rVV10": 9.72, "HSE06-D3(BJ)": 10.73}}]}, "structures": {"about": "Positions in Å of the reacting groups and the atoms that hold them, with the vacuum along +z. The slab is periodic in its plane, so two bonded atoms may be printed a cell apart. The minima and saddles are r²SCAN+rVV10's.", "the path's start": "Hf97 -3.63 9.37 14.68; Hf100 -1.09 6.80 14.89; Hf107 -0.59 10.94 15.18; Hf108 -6.86 7.16 15.06; O109 -1.64 8.87 15.46; O121 -3.54 9.75 16.81; H124 -4.35 9.60 17.31; Ti127 -1.94 8.73 17.41; F128 -0.87 7.19 17.04; F129 -3.26 7.51 17.76; F130 -1.15 10.60 17.15; F131 -1.39 8.98 19.06", "the saddle": "Hf97 -3.65 9.35 14.71; Hf100 -1.09 6.79 14.89; Hf107 -0.59 10.94 15.13; Hf108 -6.87 7.15 15.05; O109 -1.56 8.90 15.42; O121 -3.65 9.32 16.83; H124 -3.98 8.36 17.52; Ti127 -1.94 8.84 17.34; F128 -1.16 7.13 17.07; F129 -3.63 7.45 18.08; F130 -1.27 10.66 17.12; F131 -1.45 8.99 19.03", "the path's end": "Hf97 -3.66 9.31 14.68; Hf100 -1.10 6.78 14.88; Hf107 -0.60 10.94 15.12; Hf108 -6.86 7.18 15.13; O109 -1.57 8.92 15.39; O121 -3.74 8.92 16.82; H124 -5.18 8.47 17.19; Ti127 -2.04 8.87 17.29; F128 -1.36 7.11 17.07; F129 -6.11 8.19 17.36; F130 -1.40 10.68 17.12; F131 -1.85 8.85 19.05"}, "run_times": ["search for the step's paths with the learned potential PET-MAD and D3(BJ) (131 atoms): 4,960 s on 16 vCPUs (AMD EPYC).", "first guesses at the step's saddles with the learned potential PET-MAD and D3(BJ) (131 atoms): 536 s on 16 vCPUs (AMD EPYC).", "searches for saddles and their ends with a learned potential, and not DFT, 3 runs (131 atoms): 24 to 329 s each on one shared H100.", "turning groups about their bonds, with no energies: 3 s on 4 vCPUs (Intel Xeon).", "relaxations with a learned potential, and not DFT, 2 runs (129 to 131 atoms): 47 to 61 s each on one shared H100.", "checks of the proposed structures with the learned potential PET-MAD and D3(BJ), 2 runs (131 atoms): 38 to 324 s each on 8 vCPUs (AMD EPYC, Intel Xeon).", "r²SCAN+rVV10 relaxation in VASP, with the learned potential PET-MAD choosing the steps, 10 runs (126 to 131 atoms): 361 to 1,340 s each on 32 vCPUs (AMD EPYC, Intel Xeon).", "r²SCAN+rVV10 single point in VASP, after a rough start in RPBE, 13 runs (126 to 131 atoms): 393 to 705 s each on 32 vCPUs (AMD EPYC, Intel Xeon).", "r²SCAN+rVV10 relaxation of a molecule in VASP, with the learned potential PET-MAD choosing the steps, 2 runs (2 to 5 atoms): 63 to 355 s each on 8 vCPUs (AMD EPYC, Intel Xeon).", "r²SCAN+rVV10 single point of a molecule in VASP, after a rough start in RPBE, 2 runs (2 to 5 atoms): 103 to 110 s each on 8 vCPUs (AMD EPYC, Intel Xeon).", "r²SCAN+rVV10 search for saddles and their ends in VASP, with the learned potential PET-MAD choosing the steps (131 atoms): 6,368 s on 32 vCPUs (AMD EPYC).", "search for the lowest product with the learned potential PET-MAD and D3(BJ) (131 atoms): 527 s on 16 vCPUs (AMD EPYC).", "rev-vdW-DF2 single point of a molecule in VASP, after a rough start in RPBE, 2 runs (2 to 5 atoms): 39 to 46 s each on 8 vCPUs (AMD EPYC).", "RPBE single point of a molecule in VASP, after a rough start in RPBE, 2 runs (2 to 5 atoms): 23 to 26 s each on 8 vCPUs (AMD EPYC).", "HSE06-D3(BJ) single point of a molecule in VASP, after a rough start in RPBE, 2 runs (2 to 5 atoms): 29 to 43 s each on 8 vCPUs (AMD EPYC).", "rev-vdW-DF2 single point in VASP, after a rough start in RPBE, 5 runs (126 to 131 atoms): 340 to 701 s each on 16 vCPUs (AMD EPYC).", "RPBE single point in VASP, after a rough start in RPBE, 5 runs (126 to 131 atoms): 250 to 563 s each on 16 vCPUs (AMD EPYC).", "HSE06-D3(BJ) single point in VASP, after a rough start in RPBE, 5 runs (126 to 131 atoms): 1,377 to 2,347 s each on 32 vCPUs (AMD EPYC, Intel Xeon).", "r²SCAN+rVV10 force constants by finite differences in VASP, 5 runs (126 to 131 atoms): 4,820 to 10,658 s each on 32 vCPUs (AMD EPYC, Intel Xeon).", "r²SCAN+rVV10 force constants by finite differences in VASP, 2 runs (2 to 5 atoms): 402 to 1,233 s each on 8 vCPUs (AMD EPYC)."]}